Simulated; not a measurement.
{"formula": "Na3Ca2NbS6", "space_group": "C2/m", "property": "spin–orbit splittings at the band edges", "method": {"name": "r²SCAN with spin–orbit coupling", "program": "dft", "known_error": "In our tests on 11 semiconductors with no atom heavier than tellurium, r²SCAN's split-off energies were typically 5% under the measured ones (in Carrier and Wei, arXiv:cond-mat/0403409), while its gaps are usually too narrow, and its spin splittings have had only one test against measurement (Sakano et al., arXiv:1205.3005)."}, "notes": ["The bands, and so the gap, were made self-consistent with spin–orbit coupling, with no atom moved.", "The crystal has an inversion, which with time reversal keeps every level twofold, so no band's spins are split.", "Coordinates of k are in the reciprocal axes of the conventional cell.", "The remaining notes are on the crystal's structure and ground state.", "The gap in r²SCAN is typically 20 to 30% too narrow, by our tests."], "values": {"r²SCAN_gap_without_the_coupling_eV": 1.38, "r²SCAN_gap_with_the_coupling_eV": 1.35, "valence_top_at": "Γ", "conduction_bottom_at": "zone-boundary point k = (0.5, 0.5, −0.5)", "valence_split_off_energy_eV": 0.1, "valence_spin_splitting_meV": 0, "valence_spin_splitting_coefficient_α_eV_Å": 0, "conduction_spin_splitting_meV": 0, "conduction_spin_splitting_coefficient_α_eV_Å": 0}, "structure": {"cell": {"a": 6.782, "b": 11.751, "c": 6.913, "beta": 109.34}, "sites": [["Na", "2a", 0, 0, 0], ["Na", "4g", 0, 0.3308, 0], ["Ca", "4h", 0, 0.1667, 0.5], ["Nb", "2d", 0, 0.5, 0.5], ["S", "4i", 0.2754, 0, 0.7201], ["S", "8j", 0.2252, 0.3496, 0.7242]], "relaxed_in": "r²SCAN", "starting_structure": "a calculated one from the Alexandria database"}, "ground_state": {"method": "r²SCAN", "program": "dft", "energy_above_hull_meV_per_atom": 29, "magnetic_order": "none"}, "notes_on_the_results": {"notes": ["Without the coupling, the valence edge at Γ has three levels within 141 meV. With it, the second pair of levels there lies 53 meV lower than the first, and the third 187 meV lower. That fits one threefold level which the crystal field has split, with a split-off energy of 101 meV, though the levels' orbitals weren't examined.", "Without the coupling, the conduction edge isn't a threefold level that lies clear of the other bands, so it gets no split-off energy."]}, "run_times": {"this_property": ["r²SCAN+SOC single point with band energies (12 atoms, 36 k-points, with a search for the band edges over many further k-points): 9 s on 16 vCPUs (Intel Xeon)."]}}